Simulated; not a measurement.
{"formula": "Pb2US4I", "space_group": "C2/m", "property": "magnetic ordering temperature, exchange couplings and magnons", "method": {"name": "r²SCAN+rVV10 fit to collinear orders' energies, with a classical Monte Carlo", "program": "The DFT code and UppASD 6.0.2", "known_error": "Our tests had too few crystals with such spins to give its error."}, "notes": ["The couplings are from the energies of collinear orders, with the relaxed crystal held. 14 runs were made, in cells of up to 32 atoms. The k-meshes have 24 to 60 points.", "The Curie–Weiss temperature is much rougher than an ordering temperature, and can have the wrong sign where couplings compete.", "With the same couplings, quantum spins S would have mean-field and Curie–Weiss temperatures (S + 1)/S times as large as these classical ones.", "The remaining notes are on the crystal's structure and ground state.", "A partly filled 5f shell has several states in r²SCAN, and a calculation can end in one that is up to 0.1 eV per atom above the lowest, with another gap and another ranking of the magnetic orders.", "The ground state's moments on uranium are the spins alone, without the orbital moments that spin–orbit coupling brings. The real moments on uranium, and their order, may be quite different, or they may vanish.", "r²SCAN puts the filled 5f levels of uranium too high and the empty ones too low, so the real gap may be much wider than r²SCAN's.", "With spin–orbit coupling a gap in r²SCAN+rVV10 is usually too narrow, so it needn't be nearer the real one than the gap without.", "r²SCAN+rVV10 can choose the wrong magnetic order, or give one to a crystal that really has none."], "caution": "Some of these results are doubtful; see the notes after them.", "values": {"neel_temperature_K": null}, "structure": {"cell": {"a": 12.892, "b": 4.093, "c": 9.505, "beta": 116.13}, "sites": [["Pb", "4i", 0.2085, 0, 0.7317], ["U", "2a", 0, 0, 0], ["S", "4i", 0.1495, 0, 0.2881], ["S", "4i", 0.3876, 0, 0.0524], ["I", "2d", 0, 0.5, 0.5]], "relaxed_in": "r²SCAN+rVV10", "starting_structure": "a calculated one from the Alexandria database"}, "ground_state": {"method": "r²SCAN+rVV10", "program": "dft", "energy_above_hull_meV_per_atom": 40, "magnetic_order": "antiferromagnetic"}, "notes_on_the_results": {"notes": ["Because of the f moments of U, none of the figures below is given as a value.", "They are fitted to E = −Σ J e·e over pairs of unit vectors, so a positive J favours parallel spins. There are 4 couplings, out to 9.1 Å, which take in those of longer bonds. The fit misses the energies by 0.06 meV per spin, where those energies span 5.1 meV per spin. So large a misfit could hide weak couplings that matter, so the results are rough. The spins are U 1.0 μB, by the orders' net moments. Spin–orbit coupling is left out, and the functional describes the f moments of U badly, so what follows may be far from the truth.", "The chief couplings in meV, each with the first atom's number of such neighbours and how their spins lie: U–U −2.43 (2 at 4.09 Å, opposed), +0.07 (4 at 6.76 Å, half opposed), −0.09 (2 at 8.19 Å, parallel), −0.04 (4 at 9.06 Å, half opposed).", "All of one atom's couplings add up to: U +4.68 meV. In such a sum each counts as positive where it favours this order. In the model, parallel spins lie 4.8 meV per spin above this order, with the structure held.", "This order isn't quite stable in the model, but cooling it in UppASD finds nothing that is lower by a thousandth of its energy.", "In a classical Monte Carlo (UppASD) it orders at 0.54 K, against 18 K in mean field. Its couplings of over a twentieth of the strongest join the spins only into chains. The Monte Carlo's figure then rests on what little holds the order together, and on the shape of the sample that was simulated, so it isn't given as a value. Whether and where the real crystal orders would also depend on quantum fluctuations and on the anisotropy, which is left out. The Curie–Weiss temperature is −19 K for these classical spins.", "Magnons, by UppASD's linear spin-wave theory without anisotropy: their band is 9.5 meV wide, and long waves travel at 5.6 km/s in the fastest direction. The long waves' speed in the slowest direction couldn't be settled."]}, "run_times": {"this_property": ["r²SCAN+rVV10 single point, 14 runs (spin-polarised): from 14 s (16 atoms, 54 k-points) to 67 s (32 atoms, 36 k-points) on 16 vCPUs, summing to 7.8 min.", "UppASD, classical Heisenberg Monte Carlo temperature scan with the model's ground state and spin waves (2 spins and 12 couplings per cell, supercells of some thousands of spins): 23 s on 16 vCPUs (AMD EPYC).", "Together these used 2.2 vCPU-hours."]}}